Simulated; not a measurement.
{"formula": "ZrPt5Zn4", "space_group": "P4/mmm", "property": "magnetic moments under pressure", "method": {"name": "r²SCAN, from cells of slightly less and more volume with the shape and atoms relaxed, at 0 K", "program": "dft", "known_error": "In our tests of r²SCAN on three strongly magnetic metals, the net moment's fall with pressure was within 12% of the measured one in two of them, but three times too small in YFe₂, and in 29 crystals whose d ln m/d ln V was 1 or more, another meta-GGA found no magnetic order in half, and typically differed by a factor of two in the rest."}, "notes": ["The values leave out spin–orbit coupling."], "caution": "Some of these results are doubtful; see the notes after them.", "values": {"log_moment_slope_with_log_volume": null, "hydrostatic_bulk_modulus_GPa": 186}, "structure": {"cell": {"a": 3.045, "c": 16.1}, "sites": [["Zr", "1a", 0, 0, 0], ["Pt", "1d", 0.5, 0.5, 0.5], ["Pt", "2h", 0.5, 0.5, 0.1201], ["Pt", "2h", 0.5, 0.5, 0.3121], ["Zn", "2g", 0, 0, 0.2165], ["Zn", "2g", 0, 0, 0.4058]], "relaxed_in": "r²SCAN", "starting_structure": "a calculated one from the Alexandria database"}, "ground_state": {"method": "r²SCAN", "program": "dft", "energy_above_hull_meV_per_atom": 75, "magnetic_order": "ferromagnetic", "kind_of_order_is_decided_in_this_method": false}, "notes_on_the_results": {"notes": ["With 2% less and more volume (steps of 0.02 in ln V), and the shape and atoms relaxed, in the same magnetic order, the pressure changes by +3.89 and −3.54 GPa, which is a bulk modulus of 186 GPa. Each 1% of volume changes a by 0.47% and c by 0.07%.", "The moments are too weak for a slope, at 0.048 μB per atom. From the squeezed cell to the stretched one, the integral of the spin density's size is 0.046, 0.048 and 0.048 μB per atom.", "In this method a strain lowers the structure's energy, so it is mechanically unstable, and these results are for it with its symmetry kept.", "The remaining notes are on the crystal's structure and ground state.", "The magnetic order is undecided, since the lowest states are too close to rank with confidence. DFT often gives a metal weak moments that the real one lacks, so this one's may not be real."]}, "run_times": {"this_property": ["r²SCAN relaxation in a fixed cell, 7 runs (10 atoms, 576 k-points, spin-polarised): from 8 s (1 step) to 43 s (3 steps) on 16 vCPUs, summing to 2.4 min."]}}